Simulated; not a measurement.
{"formula": "Mn3(PO4)2", "space_group": "P2_1/c", "property": "effective masses", "method": {"name": "r²SCAN+U without spin–orbit coupling or phonons, as the bare bands' conductivity masses, averaged over each edge's carriers at 300 K", "program": "The DFT code and BoltzTraP2 26.3.1"}, "notes": ["A carrier's mass is the harmonic mean over directions.", "The distance to the next band is the least at one k-point, among the states within 0.1 eV of the edge.", "A density-of-states mass is that of one band with both spins which would hold as many carriers.", "The moments are held in their order, which a real crystal may have lost at 300 K. Another order, even of nearly the same energy, can halve or double a heavy mass.", "Values are capped at 50 mₑ. A heavier mass is only rough, and the interpolation's noise can make it far too light.", "These masses can depend strongly on the U, and with the same U two codes differed by a quarter in one of our tests. Real carriers in such a crystal may hop as small polarons, which are left out.", "Coordinates of k are in the reciprocal axes of the conventional cell.", "The remaining notes are on the crystal's structure and ground state.", "In our tests on oxides of divalent Mn or Ni, the gap in r²SCAN with a U was mostly too narrow, by up to 1.8 eV.", "r²SCAN+U can choose the wrong magnetic order, or give one to a crystal that really has none."], "caution": "Some of these results are doubtful; see the notes after them.", "structure": {"cell": {"a": 8.793, "b": 11.509, "c": 6.261, "beta": 98.9}, "sites": [["Mn", "4e", 0.0581, 0.115, 0.1514], ["Mn", "4e", 0.2744, 0.0747, 0.6686], ["Mn", "4e", 0.3656, 0.6944, 0.6261], ["P", "4e", 0.0875, 0.6393, 0.888], ["P", "4e", 0.3929, 0.086, 0.1922], ["O", "4e", 0.0646, 0.205, 0.604], ["O", "4e", 0.0722, 0.5678, 0.6765], ["O", "4e", 0.1251, 0.567, 0.0952], ["O", "4e", 0.2186, 0.7272, 0.8745], ["O", "4e", 0.2711, 0.0819, 0.9874], ["O", "4e", 0.2992, 0.1243, 0.3678], ["O", "4e", 0.4677, 0.5348, 0.7413], ["O", "4e", 0.4819, 0.6766, 0.3321]], "relaxed_in": "r²SCAN+U (U = 1.7 eV on Mn)", "starting_structure": "a calculated one from the Materials Project"}, "values": {"electron_mass_mₑ": 0.48, "electron_masses_by_direction_mₑ": {"along b": 0.43, "at 14° from a": 0.49, "at 14° from the normal to the ab plane": 0.53}, "electron_density_of_states_mass_mₑ": 0.3, "effective_density_of_conduction_states_at_300_K_per_cm3": 4.1e+18, "conduction_bottom_at": "Γ", "distance_to_the_next_conduction_band_of_its_spin_eV": 1.26, "distance_to_the_conduction_bottom_of_the_other_spin_eV": 0.35, "hole_mass_mₑ": 3.2, "hole_masses_by_direction_mₑ": {"along c": 1.2, "normal to the bc plane": 13, "along b": "over 50"}, "hole_density_of_states_mass_mₑ": 4.5, "effective_density_of_valence_states_at_300_K_per_cm3": 2.4e+20, "valence_top_at": "near k = (0.11, 0, −0.5)", "distance_to_the_next_valence_band_of_its_spin_eV": 0.0, "distance_to_the_valence_top_of_the_other_spin_eV": 0.24}, "ground_state": {"method": "r²SCAN+U", "program": "dft", "energy_above_hull_meV_per_atom": 0, "magnetic_order": "ferrimagnetic", "kind_of_order_is_decided_in_this_method": false}, "notes_on_the_results": {"notes": ["Holes, whose edge lies at a point near k = (0.11, 0, −0.5): 1.16 mₑ along c, 13.1 normal to the bc plane and 140 along b, with a harmonic mean of 3.18. Their density-of-states mass, that of one band with both spins which would hold as many carriers as all their valleys do, is 4.53 mₑ. At the edge's own wavevector, the next band of its spin lies 0.01 eV lower. Among the states within 0.1 eV of the edge, that vertical distance falls to zero. The other spin's edge lies about 0.24 eV lower.", "The remaining notes are on the crystal's structure and ground state.", "The magnetic order is undecided, since the lowest states are too close to rank with confidence.", "The gap depends on the order: in r²SCAN+U and on the same k-points, another state, with opposed spins and no net moment, has a gap that is 0.22 eV wider."], "on_the_method": {"known_error": "We have no test on magnets or on bands as narrow as its holes', whose masses depend strongly on the functional and the U, and whose real carriers often hop as small polarons."}}, "run_times": {"this_property": ["r²SCAN+U single point with band energies, 10 runs (52 atoms, 72 k-points, spin-polarised): from 48 s (bands at 1 k-point) to 4.5 min (bands at 190 k-points) on 16 vCPUs (AMD EPYC), summing to 25 min.", "BoltzTraP2, band interpolation and Boltzmann transport (52 atoms, 10 bands, 474 irreducible k-points): 9 s on 4 vCPUs (AMD EPYC).", "Together these used 6.8 vCPU-hours."]}}